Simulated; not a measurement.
{"formula": "Ca2Ag3Ge2", "space_group": "C2/m", "property": "optical response and colour of a metal", "method": {"name": "r²SCAN", "program": "dft", "known_error": "In our tests on 21 metals, its reflectance near 633 nm missed the measured one by 4 percentage points in the median, but by 19 to 28 in copper, TiN and AuAl₂, and in an earlier test by 38 in VN."}, "notes": ["The spectrum is that of independent particles, without local fields or spin–orbit coupling. The free electrons' damping isn't calculated, but taken as 0.1 eV. The transitions between bands are smeared by 0.1 eV, and their lifetimes, which would smooth peaks and dips, are left out.", "A reflectance is a flat surface's at normal incidence, and the colour is that of its mirror reflection in daylight. They and ε are means over polarisations. The film is free-standing and has that mean ε, and the sunlight is AM1.5G. The sphere is far smaller than the wavelength, and a value for a range is a mean over photon energy.", "r²SCAN puts the filled d bands of Ag too high, so any transitions from them begin too low, in a true metal by some tenths of an eV.", "The lowest plasmon is taken as the first energy at which ε₁ rises through zero with an ε₂ under 2, or under 5 if that zero is sharp. The strongest peak of energy loss can lie far higher. Over 8 eV ε₁ often grazes zero, so the plasmon can be many eV wide, and another zero could have counted. Its energy hasn't been tested against measurement."], "values": {"unscreened_plasma_energy_of_free_electrons_eV": 3.48, "least_unscreened_plasma_energy_over_polarisations_eV": 2.35, "polarisation_of_plasmon_and_onset": "in the direction in which the crystal conducts best", "lowest_plasmon_eV": 11.98, "interband_onset_eV": null, "reflectance_percent": {"450 nm": 52, "550 nm": 54, "633 nm": 55, "650 nm": 55}, "permittivity_at_633_nm": {"ε1": -2.2, "ε2": 17}, "interband_ε2": {"0.5 eV": 42, "0.75 eV": 34, "1 eV": 35, "1.25 eV": 24, "1.5 eV": 23, "2 eV": 16, "3 eV": 11, "5 eV": 5.4}, "plasmonic_quality_−ε1/ε2_at_633_nm": 0.13, "colour_CIELAB": {"L*": 79, "a*": -1, "b*": 2, "C*": 3}, "sunlight_absorbed_by_an_opaque_piece_percent": 44, "daylight_through_a_10_nm_film_percent": 29, "width_of_hyperbolic_range_eV": 0.0, "absorption_of_a_small_sphere_in_water_um2_per_um3": {"400 to 700 nm": 18, "700 to 1350 nm": 5.0}, "mean_interband_ε2_from_800_to_2500_nm": 30}, "structure": {"cell": {"a": 10.491, "b": 4.335, "c": 7.146, "beta": 114.12}, "sites": [["Ca", "4i", 0.3579, 0, 0.236], ["Ag", "2a", 0, 0, 0], ["Ag", "4i", 0.1145, 0, 0.4348], ["Ge", "4i", 0.3563, 0, 0.7945]], "relaxed_in": "r²SCAN", "starting_structure": "a calculated one from the Alexandria database"}, "ground_state": {"method": "r²SCAN", "program": "dft", "energy_above_hull_meV_per_atom": 106, "magnetic_order": "none"}, "notes_on_the_results": {"notes": ["The free electrons' plasma energy is 3.48 eV (3.9 at 51° from c, 3.9 along b and 2.3 at 27° from a). The plasmon is given for light polarised in the direction in which the crystal conducts best. That polarisation's ε₁ first rises through zero at 0.74 eV, but with an ε₂ of 63 that is too damped to count as a plasmon. The lowest zero that is sharp, or has little loss, is the plasmon at 11.98 eV.", "For light polarised in the direction in which the crystal conducts best, the ε₂ of the transitions between bands is already over 1 at 0.3 eV, the lowest energy that is looked at, so no onset is given. A clear window, in which it stays under 1 just above the plasmon, is looked for only where the plasmon lies under 5 eV.", "At 633 nm, by axis, ε is −15 + 17i at 49° from a, 1.4 + 17i along b and 6.6 + 16i at 25° from c. Depending on the polarisation, the reflectance runs from 45 to 71%, a contrast of 26 points.", "The absorption of a small sphere of it in water has no strong, clear peak between 0.5 and 5 eV, but rises to 80 μm² per μm³ by 5 eV. The sphere's plasmon needs ε₁ near −3.5 and a small ε₂.", "From 0.51 eV to 3.37 eV, ε₁ is negative for one polarisation and positive for another, and that is the widest of several such stretches. But to count as hyperbolic it has to be larger in size than ε₂ in both, and no such range is 0.05 eV wide. Within that stretch it comes nearest at 1.48 eV, where ε is −20 + 29i at 56° from c and 13 + 18i at 32° from a."]}, "run_times": {"this_property": ["r²SCAN single point with independent-particle optics (7 atoms, 450 k-points, 107 bands, k·p interpolation between the k-points): 2.6 min on 4 vCPUs (Intel Xeon)."]}}